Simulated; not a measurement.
{"formula": "LiGa", "space_group": "Fd-3m", "property": "Bader charges", "method": {"name": "r²SCAN, with Bader's analysis of the density", "program": "our DFT code", "known_error": "In our tests on over 100 crystals, our DFT code's and VASP's mean charges of an element differed by 0.01 e in the median, and by about 0.3 e at most, in perchlorates, where our DFT code's match a calculation with all the electrons."}, "notes": ["A Bader charge is not an oxidation state: in a salt it's usually smaller, and in an alloy it also counts how the atoms share the space.", "Our own script averages the atoms' charges, and gives any maximum of the density on a bond between two like atoms of a non-metal or metalloid to those atoms.", "Electrons between the atoms, as in an electride, count as an atom's unless the density has a maximum there."], "values": {"mean_charges_e": {"Li": 0.85, "Ga": -0.85}, "mean_basin_volumes_Å3": {"Li": 3.6, "Ga": 25.8}}, "structure": {"origin_choice": 2, "cell": {"a": 6.171}, "sites": [["Li", "8a", 0.125, 0.125, 0.125], ["Ga", "8b", 0.375, 0.375, 0.375]], "relaxed_in": "r²SCAN", "starting_structure": "a measured one from the Crystallography Open Database"}, "ground_state": {"method": "r²SCAN", "program": "our DFT code", "energy_above_hull_meV_per_atom": 11, "magnetic_order": "none"}, "run_times": {"this_property": ["Our DFT code, r²SCAN single point with Bader charges (4 atoms, 15×15×15 k-mesh): 5 s on 4 vCPUs (AMD EPYC)."]}}